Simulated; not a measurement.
{"formula": "Mo12FeSi3", "space_group": "Pmmm", "property": "altermagnetism and spin splitting", "method": {"name": "r²SCAN", "program": "dft", "known_error": "Its classing of a given order agreed with a second analysis for all 137 antiferromagnets in our tests, so it is as sure as the calculated order and structure."}, "notes": ["In the calculated order, spins are opposed in all of the Fe–Fe pairs at 4.89 Å and in none at 6.92 Å. The real crystal's pattern can be another.", "The remaining notes are on the crystal's structure and ground state.", "r²SCAN puts the magnetic metals Cr, Fe and Co too low in energy beside many of their compounds, so one that has been made can seem unstable, most of all where that element is among its competing phases.", "r²SCAN can give a metal moments that are too large, or that the real one lacks, and can choose the wrong order."], "values": {"is_altermagnet": false, "largest_spin_moment_within_a_sphere_μB": 2.89}, "structure": {"cell": {"a": 4.89, "b": 4.891, "c": 9.788}, "sites": [["Mo", "2m", 0, 0.2482, 0], ["Mo", "2n", 0, 0.2501, 0.5], ["Mo", "2s", 0.5, 0, 0.1256], ["Mo", "2s", 0.5, 0, 0.3749], ["Mo", "4x", 0.2489, 0.5, 0.2505], ["Fe", "1f", 0.5, 0.5, 0], ["Si", "1h", 0.5, 0.5, 0.5], ["Si", "2q", 0, 0, 0.2493]], "relaxed_in": "r²SCAN", "starting_structure": "a calculated one, made by putting other elements into a structure from the Materials Project or the Crystallography Open Database and relaxing it with the learned potential PET-OMat"}, "ground_state": {"method": "r²SCAN", "program": "dft", "energy_above_hull_meV_per_atom": 16, "magnetic_order": "antiferromagnetic"}, "notes_on_the_results": {"notes": ["It isn't an altermagnet, since a translation takes one spin's atoms to the other's, which makes the two spins' bands the same at every k-point. None of the orders that were searched is one."]}}